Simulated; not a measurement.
{"material": "amorphous In₅₉Ga₃₀Ge₁₁ oxide", "nominal_atomic_percent": {"Ga": 11.74, "Ge": 4.31, "In": 23.09, "O": 60.86}, "how_its_cells_were_made": "The learned potential PET-MAD-S 1.6 cooled 6 melts of about 100 atoms (starting temperature 3200 to 3700 K) at 73 to 210 K/ps, with its pressure corrected to DFT's, to 45% of their starting temperature, and then to 300 K in a few ps. VASP, in r²SCAN+rVV10 without spin, then relaxed each glass's atoms and volume at 0 K. Springs kept the hot anions from pairing. So fast a quench leaves more disorder than a real glass has, and the composition may really crystallise or unmix.", "cell": "Number 3 of 6. One cell's values scatter about the glass's.", "atoms_in_the_cell": {"Ga": 12, "Ge": 4, "In": 22, "O": 59}, "structure": {"method": "A learned potential's quench, last relaxed in r²SCAN+rVV10 by our DFT code.", "cubic_cell_side_angstrom": 10.855, "positions_angstrom": {"Ga": [[4.26, 4.57, 8.58], [2.0, 1.5, 1.43], [8.21, 8.68, 10.53], [7.51, 0.83, 10.38], [9.38, 7.54, 7.35], [2.45, 2.71, 9.57], [6.01, 3.57, 10.81], [8.91, 7.91, 2.48], [3.74, 5.89, 4.48], [4.45, 8.8, 4.87], [7.47, 1.75, 2.56], [9.24, 4.49, 7.04]], "Ge": [[9.04, 2.2, 4.96], [4.72, 7.17, 7.12], [4.6, 0.35, 9.6], [10.77, 5.25, 1.21]], "In": [[3.94, 7.96, 10.04], [10.16, 10.81, 1.54], [6.58, 2.51, 7.52], [1.98, 0.1, 4.08], [3.04, 4.63, 1.24], [1.69, 5.45, 7.06], [6.28, 0.19, 5.03], [1.36, 3.4, 3.82], [7.29, 5.83, 9.09], [3.68, 1.31, 6.58], [9.65, 9.74, 4.85], [4.87, 2.97, 3.55], [7.89, 4.76, 2.04], [7.04, 6.9, 5.1], [0.67, 2.07, 6.77], [0.17, 7.79, 9.79], [1.58, 9.04, 7.08], [8.82, 10.69, 7.87], [9.98, 3.0, 9.86], [4.96, 10.4, 1.99], [1.22, 10.81, 9.41], [5.4, 7.05, 1.94]], "O": [[0.89, 9.59, 5.17], [5.82, 8.3, 6.14], [8.26, 0.79, 1.24], [5.88, 9.43, 3.71], [8.79, 7.39, 9.18], [3.04, 1.01, 10.21], [0.15, 4.14, 7.27], [2.01, 8.68, 9.45], [3.91, 6.35, 0.56], [9.53, 6.18, 2.06], [9.17, 1.16, 9.45], [3.9, 10.57, 5.14], [0.37, 7.14, 7.48], [3.37, 6.15, 8.15], [5.28, 2.3, 5.55], [9.94, 9.02, 0.24], [5.61, 7.14, 8.68], [3.96, 7.51, 3.64], [8.74, 9.04, 6.59], [8.25, 3.13, 3.52], [2.03, 0.28, 7.43], [1.2, 4.97, 2.38], [4.4, 9.67, 8.88], [0.69, 0.71, 0.35], [8.85, 4.42, 8.83], [10.69, 9.63, 8.35], [0.6, 5.95, 10.63], [8.33, 0.69, 4.16], [2.24, 5.04, 5.1], [3.02, 2.75, 2.53], [2.94, 0.01, 2.21], [6.38, 3.18, 1.74], [10.07, 9.33, 2.87], [6.97, 2.48, 9.72], [4.91, 8.74, 0.86], [8.62, 7.88, 4.29], [1.71, 3.22, 0.32], [0.65, 1.34, 2.88], [9.68, 3.87, 0.89], [10.52, 3.16, 4.94], [7.08, 0.58, 6.89], [5.05, 5.88, 5.86], [4.82, 1.53, 8.3], [5.62, 0.6, 0.16], [4.22, 3.77, 10.31], [9.87, 0.92, 6.16], [7.51, 10.01, 9.53], [5.81, 1.14, 3.14], [5.99, 4.44, 8.09], [8.38, 6.11, 6.67], [2.16, 1.97, 5.26], [6.77, 6.08, 3.19], [0.77, 2.11, 8.88], [4.33, 4.9, 3.03], [6.8, 5.26, 0.19], [7.54, 8.04, 1.24], [2.88, 3.51, 7.92], [3.29, 8.01, 6.36], [8.21, 3.15, 6.27]]}}, "density": {"method": "The volume that VASP's r²SCAN+rVV10 gave after the learned potential's quench.", "known_error": "It was 4% from the measured density (root mean square) in 45 oxide glasses and dense films.", "g_per_cm3": 5.97}, "thermal_conductivity": {"method": "Calculated by the harmonic theory of Allen and Feldman, in r²SCAN+rVV10 without spin, by our plane-wave PAW DFT code. That relaxed the cell's atoms again at its volume, to 0.003 eV/Å, and found its force constants by perturbation theory, at 500 eV and Γ. They were interpolated to 4×4×4 wavevectors, with the long-ranged forces of the Born charges. A mode's diffusivity sums its couplings to the others by the heat flux, and we gave that sum's delta function a Gaussian's standard deviation of 1.1 meV, which is four spacings of the lower half of the modes. The modes have Bose–Einstein statistics, and the structure is frozen at every temperature. Anharmonicity, the long free paths of sound waves, any electrons' heat and a film's interfaces are left out.", "known_error": "It usually reads low, and it failed its check on films. For about 55 bulk oxide glasses at room temperature, it gave a median 0.8 of the measured value, and 0.65 to 1.1 for eight in ten. About a quarter of those were measured as diffusivities, which we multiplied by our own heat capacities. For 19 oxide and nitride films the median was 0.8 too, but that range was 0.5 to 1.6, and it predicted the changes between one laboratory's films no better than assuming none. In–Zn and In–Ga–Zn oxides read 0.45 to 0.75, and no oxide of Hf or Zr could be checked. Other temperatures are nearly unchecked, and the cold values can be much lower still, as Si₃N₄'s was at 100 K.", "at_300_k_w_per_m_k": 0.716, "along_x_y_and_z_at_300_k_w_per_m_k": [0.669, 0.694, 0.786], "by_temperature_w_per_m_k": {"100 K": 0.414, "150 K": 0.534, "200 K": 0.617, "250 K": 0.675, "300 K": 0.716, "400 K": 0.767, "500 K": 0.795, "600 K": 0.811}}, "dielectric_response": {"method": "Perturbation theory in r²SCAN+rVV10 by our DFT code, on a shifted 2×2×2 mesh, with the ions' part from the harmonic modes at Γ. One soft mode can dominate that part in a cell.", "known_error": "These weren't themselves checked against measurements. In 356 oxide cells both constants were a median 2% above those of a method in VASP, whose static constant erred by about 25% against measured oxides. That one was 1.6 to 1.8 times too high for five of nine films with much La or Zr, and only 0.4 to 0.6 of the four highest measured constants, those of Nb₂O₅, SrTa₂O₆, LaLuO₃ and a bismuth borate.", "electronic_dielectric_constant": 3.97, "static_dielectric_constant": 13.9, "mean_born_charges_e": {"Ga": 2.86, "Ge": 3.46, "In": 3.27, "O": -2.04}}, "notes_on_the_results": {"remarks": ["1 of the 6 melts showed Bragg peaks at first, and ended amorphous only when cooled again, faster."]}, "run_times": ["r²SCAN+rVV10 relaxation, perturbation theory with a field and Allen–Feldman sums in our DFT code (97 atoms): 587 s on 16 vCPUs (AMD EPYC)."]}